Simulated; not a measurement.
{"formula": "BaAu2SnS4", "space_group": "I222", "property": "relaxed structure and formation energy", "method": {"name": "r²SCAN+rVV10", "program": "our DFT code"}, "notes": ["A learned potential took the relaxation's first steps, and DFT finished it. No distortion of lower symmetry was looked for, except any that an order of spins or orbitals brings, so the crystal may be unstable against one.", "The values with spin–orbit coupling rest on a further run, with no atom moved. All the others leave it out. In our tests on six compounds, our DFT code and VASP differed by 0.01 eV per atom on average in the coupling's effect on the formation energy.", "The hull is built from a list of measured and predicted phases of these elements, in the same method. Most of those were relaxed by a learned potential and then loosely by DFT, which in a few left the potential's cell as it was.", "In our tests the cohesive energies of 22 transition metals missed by 0.4 eV per atom on average, and a compound carries its elements' errors in proportion.", "The formation energy is relative to bcc Ba, fcc Au, grey Sn and orthorhombic S₈."], "caution": "Some of these results are doubtful; see the notes after them.", "structure": {"cell": {"a": 6.533, "b": 7.811, "c": 8.136}, "sites": [["Ba", "2a", 0, 0, 0], ["Au", "4j", 0, 0.5, 0.1806], ["Sn", "2c", 0, 0, 0.5], ["S", "8k", 0.2125, 0.1758, 0.323]], "relaxed_in": "r²SCAN+rVV10", "before_relaxation": {"source": "a calculated one, made by putting other elements into a structure from the Materials Project or the Crystallography Open Database and relaxing it with the learned potential PET-OMat", "space_group": "I222", "cell": {"a": 6.589, "b": 8.088, "c": 8.313}, "sites": [["Ba", "2a", 0, 0, 0], ["Au", "4j", 0, 0.5, 0.1812], ["Sn", "2c", 0, 0, 0.5], ["S", "8k", 0.2129, 0.1686, 0.3214]]}}, "values": {"formation_energy_eV_per_atom": -0.867, "energy_above_hull_meV_per_atom": 24, "cohesive_energy_eV_per_atom": 4.07, "band_gap_eV": 0.99, "gap_is_direct": false, "least_direct_gap_eV": 1.32, "density_g_per_cm3": 6.23, "volume_Å3_per_atom": 25.95, "magnetic_order": "none", "formation_energy_with_spin_orbit_eV_per_atom": -0.856, "band_gap_with_spin_orbit_eV": 0.94, "least_direct_gap_with_spin_orbit_eV": 1.28, "dimensions_of_bonding": 3, "is_polar": false, "nearest_neighbours_Å": {"Au–S": 2.33, "Sn–S": 2.43, "Ba–S": 3.27}, "neighbours": {"Ba": "8 S (4 at 3.27 and 4 at 3.47 Å)", "Au": "4 S (2 at 2.33 and 2 at 3.11 Å, the nearest two 179° apart) and 1 Au at 2.94 Å [AuS₄, with angles of 83, 97, 136 and 179°; 2 more S at 3.73 Å]", "Sn": "4 S at 2.43 Å [SnS₄ tetrahedron]", "S": "2 Au at 2.33 and 3.11 Å, 1 Sn at 2.43 Å and 2 Ba at 3.27 and 3.47 Å"}, "shortest_distances_of_other_pairs_Å": {"Au–Sn": 3.58}, "lowest_mixture_of_other_formulas": [{"formula": "BaSnS3", "space_group": "Pnma", "share_of_atoms": 0.625, "formation_energy_eV_per_atom": -1.373, "structure_is_from": "the Materials Project"}, {"formula": "AuS", "space_group": "C2/m", "share_of_atoms": 0.25, "formation_energy_eV_per_atom": -0.089, "structure_is_from": "our own calculations"}, {"formula": "Au", "share_of_atoms": 0.125}], "energy_above_that_mixture_meV_per_atom": 13}, "measured": ["Measured on Au2BaSnS4 (C2221): density 6.418 g/cm³ (X-ray density).", "Measured on Au2BaSnS4 (orthorhombic, C2221): density 6.34 g/cm³ (calculated from lattice parameters)."], "notes_on_the_results": {"notes": ["Through its 8 S, Ba shares edges with 8 Au and 2 Sn, and corners with 8 Ba and 4 Sn. Through its 4 S, Au shares edges with 4 Ba, and corners with 4 Au (Au–S–Au 147°) and 4 Sn. Through its 4 S, Sn shares edges with 2 Ba, and corners with 4 Ba and 8 Au.", "The crystal lies 24 meV per atom above another structure of this formula, one from OQMD in space group C222_1. That structure has a formation energy of −0.891 eV per atom and 25.3 Å³ per atom, and is listed with 16 atoms in its primitive cell. On its own mesh of k-points, that structure's gap is 1.0 eV in r²SCAN+rVV10.", "No moments survive from a start with parallel spins.", "The band gap is indirect, from the zone-boundary point k = (0, 0, 1) to Γ. The least direct gap lies at the zone-boundary point k = (0, 0, 1). Here k is in the reciprocal axes of the conventional cell.", "At its size, the gap in r²SCAN+rVV10 is typically 20 to 40% too narrow, by our tests, and can be under half the real one."], "on_the_method": {"known_error": "On compounds with a large volume per atom in our tests, it missed measured formation enthalpies by 0.06 eV per atom and volumes by 1.7% on average. Its competing phases and elements may have used any of our builds. Put on one zero, their energies agreed within 0.13 meV per atom in nine of ten, but about one magnetic run in fifty ended in another state."}}, "run_times": {"relaxation_and_ground_state": ["Our DFT code, r²SCAN+rVV10 single point, 3 runs (8 atoms): from 12 s (4×4×4 k-mesh) to 14 s (45 k-points, spin-polarised) on 4 vCPUs (AMD EPYC), summing to 39 s.", "Our DFT code, r²SCAN+rVV10 relaxation (8 atoms, 45 k-points, 6 steps): 17 s on 4 vCPUs (AMD EPYC).", "Our DFT code, r²SCAN+rVV10 single point with band energies (8 atoms, 108 k-points, bands at 95 k-points): 11 s on 16 vCPUs (AMD EPYC).", "Our DFT code, r²SCAN+rVV10 single point with band energies (8 atoms, 108 k-points, bands at 8 k-points): 14 s on 4 vCPUs (AMD EPYC).", "Our DFT code, r²SCAN+rVV10+SOC single point with band energies (8 atoms, 4×4×4 k-mesh, bands at 10 k-points): 10 s on 16 vCPUs (AMD EPYC).", "Together these used 10 vCPU-minutes."]}}